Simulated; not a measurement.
{"formula": "Sc6NiIr5", "space_group": "Cmmm", "property": "plasma frequency and Fermi velocity", "method": {"name": "r²SCAN", "program": "The DFT code and BoltzTraP2 26.3.1", "known_error": "In our tests on 28 metals, its plasma frequencies missed the measured ones by 13% in the median and were mostly too high, most of all in the magnets Fe and FeSn, at 1.7 and 2.6 times the measured."}, "notes": ["BoltzTraP2 interpolated the bands from 4410 irreducible k-points. The sums over the Fermi surface are at 300 K, without spin–orbit coupling. The plasma frequency is Drude's, unscreened. All electrons are taken to have one mean free path λ, which isn't calculated. Correlations that make electrons heavier are left out.", "These are the figures of the magnetic order that is given, and can change much with that order."], "caution": "The crystal's structure or ground state is in some doubt; see the notes after the results.", "structure": {"cell": {"a": 4.541, "b": 13.624, "c": 6.379}, "sites": [["Sc", "4k", 0, 0, 0.2471], ["Sc", "8n", 0, 0.3343, 0.248], ["Ni", "2b", 0.5, 0, 0], ["Ir", "2c", 0.5, 0, 0.5], ["Ir", "4i", 0, 0.1658, 0], ["Ir", "4j", 0, 0.1669, 0.5]], "relaxed_in": "r²SCAN", "starting_structure": "a calculated one from the Alexandria database"}, "values": {"plasma_frequency_eV": 3.15, "rms_fermi_velocity_1e5_m_per_s": 4.43, "resistivity_times_mean_free_path_1e-16_ohm_m2": 23.4, "lowest_plasma_frequency_eV": 2.79, "highest_plasma_frequency_eV": 3.44, "resistivity_times_mean_free_path_along_best_axis_1e-16_ohm_m2": 20.0, "resistivity_times_mean_free_path_along_worst_axis_1e-16_ohm_m2": 27.6}, "ground_state": {"method": "r²SCAN", "program": "dft", "energy_above_hull_meV_per_atom": 4, "magnetic_order": "antiferromagnetic", "kind_of_order_is_decided_in_this_method": false}, "notes_on_the_results": {"notes": ["The plasma frequency is 3.44 eV along a, 3.18 along b and 2.79 along c, with a root mean square of 3.15. On their own k-mesh, these sums have 0.32 states per eV and atom at the Fermi level.", "The resistivity times λ is 20.0 × 10⁻¹⁶ Ω m² along a, 23.8 along b and 27.6 along c, with a harmonic mean of 23.4.", "The remaining notes are on the crystal's structure and ground state.", "The magnetic order is undecided, since the lowest states are too close to rank with confidence. Only some starts reach its moments, and DFT often gives such a metal moments that the real one lacks, so this one's may not be real."]}, "run_times": {"this_property": ["r²SCAN single point with band energies, 40 runs (24 atoms, 216 k-points, spin-polarised): from 31 s (bands at 48 k-points) to 7.4 min (bands at 259 k-points) on 16 vCPUs, summing to 2.1 h.", "BoltzTraP2, band interpolation and Boltzmann transport, 5 runs (24 atoms): from 5 s (26 bands, 48 irreducible k-points) to 30 s (30 bands, 1,680 irreducible k-points) on 4 vCPUs, summing to 60 s.", "BoltzTraP2, band interpolation and Boltzmann transport (24 atoms, 30 bands, 4,410 irreducible k-points): 74 s on 32 vCPUs (Intel Xeon).", "Together these used 34 vCPU-hours."]}}